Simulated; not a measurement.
{"formula": "Cu2GeS3", "space_group": "Cc", "property": "the gap in a hybrid that is tuned to an exact condition in this crystal", "method": {"name": "an optimally tuned hybrid, starting from the crystal as relaxed in r²SCAN", "program": "Our DFT code; Quantum ESPRESSO 7.5 and the patched development version 8.0dev_s227 for the tuning; Wannier90 4.0.3", "run_in": "an optimally tuned hybrid with spin–orbit coupling", "in_general": "It is a PBE-based variant of Wing et al.'s hybrid (arXiv:2012.03278). Exact exchange has a share 1/ε∞ at long range. At short range it is tuned until removing an electron from a valence Wannier function costs its level's depth. Elements beyond Ni bring spin–orbit coupling. On 16 simple solids' measured cells, ours missed measured gaps by 0.13 eV on average, 0.4 at worst, allowing for omitted zero-point motion. Quantum ESPRESSO gives the energies, Wannier90 the function, pydefect the images' term and our DFT code the bands. Our own scripts find the share and the function's level and spread, and take spin–orbit coupling and off-mesh edges from a simpler hybrid.", "caveats": ["With r²SCAN's permittivity in place of a hybrid's, this version's gaps lay 0.1 eV under the published method's on average in 16 solids, and 0.3 eV under at most."]}, "notes": ["The crystal as relaxed in r²SCAN was calculated, with no atom moved, in a hybrid based on PBE whose share of exact exchange changes smoothly with the distance between electrons, from one value to another, and is half-way at 1.3 Å. That distance, set by a range parameter of 0.2 per bohr, is held fixed. Quantum ESPRESSO and Wannier90 tuned the share, and our DFT code gave the bands.", "The share at short range was tuned on a Wannier function of the topmost isolated valence bands (10 per formula unit), the one whose mean level was highest in a first trial. Its centre is at Cu, and its spread is 3.31 Å²."], "structure": {"cell": {"a": 6.423, "b": 11.211, "c": 6.443, "beta": 109.05}, "sites": [["Cu", "4a", 0, 0.0848, 0], ["Cu", "4a", 0.0043, 0.2521, 0.4993], ["Ge", "4a", 0.02, 0.4126, 0.0186], ["S", "4a", 0.3796, 0.0824, 0.1328], ["S", "4a", 0.3807, 0.2471, 0.6259], ["S", "4a", 0.384, 0.4155, 0.1243]], "relaxed_in": "r²SCAN", "starting_structure": "a calculated one from the Materials Project"}, "values": {"band_gap_by_the_optimally_tuned_hybrid_in_eV": 1.16, "excess_of_the_least_direct_gap_over_the_band_gap_by_the_optimally_tuned_hybrid_in_eV": 0, "tuned_share_of_exact_exchange_at_short_range_in_%": 23.7, "spread_of_the_Wannier_function_that_it's_tuned_on_in_Å²": 3.31}, "notes_on_the_results": {"notes": ["At long range the share is 8.7%, the inverse of the electronic permittivity, which by perturbation theory in r²SCAN is 11.5, the mean of the principal values 10.7, 11.4 and 12.4.", "In exact theory, taking an electron out of the highest filled level costs just that level's depth. A solid's bands are too spread out to show whether a hybrid obeys this, so it is asked of the function. In a cell of 48 atoms, with 0.19 eV added for the hole's periodic images, taking the electron out cost 0.03 eV more than the depth at a share of 23%, and 0.12 eV less than the depth at a share of 27%. A straight line through those gives the tuned share, 23.7%. An error of a tenth in the images' term would move that by 0.5 points.", "Band gap in the tuned hybrid, with spin–orbit coupling: 1.16 eV, direct, at Γ. Without the coupling the band gap is 1.17 eV. The change that the coupling makes was found on a coarser k-mesh."]}, "run_times": {"this_calculation": ["Our DFT code, r²SCAN DFPT permittivity and Born charges with their ground state (12 atoms, 192 k-points, further k-points of its own for the field's response): 94 s on 16 vCPUs (AMD EPYC).", "pydefect, image-charge correction: 1 s on 4 vCPUs (AMD EPYC).", "Our DFT code, PBE-based global hybrid single point, 2 runs (12 atoms): 70 s (36 k-points) and 2.2 min (80 k-points) on 16 vCPUs (Intel Xeon).", "Our DFT code, PBE-based global hybrid single point with band energies, 2 runs (12 atoms, bands at 5 k-points): 53 s (36 k-points) and 3.5 min (80 k-points) on 16 vCPUs.", "Our DFT code, range-separated hybrid single point, 2 runs (12 atoms): 41 s (36 k-points) and 68 s (80 k-points) on 16 vCPUs (AMD EPYC).", "Our DFT code, r²SCAN+SOC single point with band energies (12 atoms, 4×4×4 k-mesh, with a search for the band edges over many further k-points): 31 s on 16 vCPUs (AMD EPYC).", "Our DFT code, PBE-based global hybrid+SOC single point with band energies (12 atoms, 36 k-points, bands at 1 k-point): 11 min on 32 vCPUs (Intel Xeon)."]}}